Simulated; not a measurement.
{"material": "amorphous SiO₂/largely crystalline HfO₂ with an oxide layer of 75% Gd and 25% Dy", "family": "dipole layers between amorphous silica and largely crystalline hafnia", "design": {"dopant": "Dy", "codopant": "Gd", "share": 75}, "added_cations_1e14_per_cm2": {"Dy": 1.81, "Gd": 5.44}, "method": "Learned potentials made this structure. NEP89 quenched the two films, and PET-MAD relaxed them, and then, with every mass set to 25 u, melted the middle of the stack at 5000 K, held it at 3200 K for 4.5 ps, cooled it to 1400 K in 9 ps and then to 100 K, and relaxed it. r²SCAN in VASP at 420 eV (PAW, Γ point, dipole correction) then relaxed it for up to 12 steps, towards 0.12 eV/Å. Atoms tagged 0 stayed where the potentials put them, and those tagged 2 moved as one body. A threshold shift is the vacuum step of a blank, which is the same stack with a layer of HfO₂, less this stack's. The learned potential is poor for open 4f shells, so it melted Y in place of Dy, and only the DFT relaxation tells the two apart. There Dy is trivalent, with its 4f electrons held in the core, so their levels are left out of the gap. The learned potential is poor for open 4f shells, so it melted Y in place of Gd, and only the DFT relaxation tells the two apart. There Gd is trivalent, with its 4f electrons held in the core, so their levels are left out of the gap. Our DFT code has no PAW file of Eu, Gd or Yb with 4f in the core, so VASP calculated these cells. The undoped ones are our DFT code's.", "check_against_measurements": "This method missed its check: for six elements, differences between mean shifts were 0.32 V off, where 0.25 was allowed and predicting no change gives 0.44. That supports a large change's direction, and not its size. The other quantities are unchecked. Measured with Dy alone, in other stacks: about −0.25 V from a 1 nm cap, of which an unknown share reached the interface (Van Elshocht et al., Journal of Vacuum Science and Technology B 27, 209, 2009). Measured with Gd alone, in other stacks: about −0.35 V from a cap of unknown dose, though +0.11 V without the gate's silicon overlayer (Caraveo-Frescas et al., Applied Physics Letters, 2012).", "limits": "There is no silicon channel, gate metal or fixed charge, and the layer was put at the interface by hand. The potentials have no explicit long-range electrostatics. PET-MAD's energies favour large dipoles more than r²SCAN's do, so it probably exaggerates differences between layers. The slab's free faces can set its gap. The melt's height is fixed by an assumed volume for each oxide, which the added thickness mostly repeats.", "note": "This is one small glass. Its step scatters from glass to glass by 0.6 to 1.2 V, depending on the layer, so only the mean of many is a prediction. A state's shares are of its weight inside VASP's PAW spheres, and another division would give other shares.", "caution": "Some of these results are doubtful; see the notes after them.", "zero_of_the_shifts": "The blank only adds HfO₂ to HfO₂, which should shift nothing, yet its vacuum step lies 0.26 ± 0.05 V from that of the stack with no layer, for an unknown cause. So the zero of these shifts is unsure by about that much, and those from the blank were mostly more negative than the measured ones.", "threshold_shift_of_all_cells_V": {"mean": -0.475, "standard_error": 0.069, "cells": 128, "mean_from_the_stack_with_no_layer": -0.21}, "r2SCAN": {"vacuum_step_hafnia_less_silica_eV": -0.424, "slab_gap_eV": 4.121, "highest_filled_state_shares": {"Si": 0.0, "O": 0.92, "Hf": 0.06, "Gd": 0.02, "Dy": 0.0}, "lowest_empty_state_shares": {"Si": 0.07, "O": 0.3, "Hf": 0.1, "Gd": 0.43, "Dy": 0.11}, "threshold_shift_V": -1.192, "largest_force_left_eV_per_angstrom": 0.192, "dopants": {"Dy": {"effective_coordination_number": 4.96, "oxygen_bond_angstrom": 2.229, "share_of_its_oxygens_on_Si": 0.64, "share_of_its_oxygens_on_Hf": 0.45}, "Gd": {"effective_coordination_number": 5.25, "oxygen_bond_angstrom": 2.273, "share_of_its_oxygens_on_Si": 0.38, "share_of_its_oxygens_on_Hf": 0.66}}, "Si_O_Si_bridges": 42, "oxygens_on_one_Si": 12, "O_O_bonds": 0}, "structure_from_the_learned_potentials": {"cell_angstrom": [10.5, 10.5, 29.0], "elements": "Si O Si O O O O O O Si O O O O Si Si O Si O Si O O O O Si O Si Si O O Si O O Si Si Si O O O Si O Si O O O Si Si Si Si O O O O O O O O O O O Si Si O O Si O O Si O O O O Hf O O O O O O O O O O O Hf Hf Hf O Hf O O O O O Hf Hf O O Hf O Hf O O O Hf O O O O Hf Hf O O Hf O O O O Hf Hf O O Hf Hf O O Hf O O Hf O O O Hf Hf O O O Hf O Hf O Hf O Gd O Dy O O Gd Gd O Gd O O O O O O Dy O Gd Gd O", "tags": "11101010110010101110000110000110000010011010110111100110111000100001110011112122211211121222111221212222121122212221211121121112211112211221222211111111111111111111", "positions_angstrom": [[6.289, 9.779, 10.885], [0.028, 0.952, 10.306], [2.335, 8.612, 11.662], [9.895, 1.526, 6.131], [5.958, 3.01, 12.56], [2.95, 8.216, 5.409], [3.462, 8.427, 12.747], [3.954, 6.67, 8.834], [8.391, 4.295, 12.528], [0.26, 0.564, 11.894], [7.539, 0.433, 5.363], [5.524, 9.154, 5.334], [1.92, 4.29, 12.584], [8.316, 4.594, 7.775], [7.318, 7.887, 13.224], [4.426, 3.384, 8.657], [3.508, 2.098, 12.393], [7.289, 4.231, 9.003], [1.931, 2.659, 10.35], [0.412, 2.685, 6.674], [1.203, 8.597, 7.32], [1.874, 0.763, 8.299], [1.94, 2.366, 6.258], [7.643, 2.958, 9.932], [8.382, 5.515, 11.446], [10.326, 4.081, 6.109], [7.068, 9.426, 5.804], [8.041, 10.284, 8.404], [0.317, 2.795, 8.303], [5.377, 8.809, 9.981], [2.093, 2.832, 11.97], [9.375, 7.399, 7.355], [2.1, 6.208, 6.903], [9.219, 7.242, 5.737], [4.06, 9.236, 6.064], [2.875, 1.327, 7.109], [0.98, 1.839, 12.626], [3.12, 4.274, 8.329], [8.546, 5.795, 5.412], [1.539, 7.992, 16.235], [6.683, 9.092, 12.274], [1.636, 7.568, 6.131], [6.135, 6.998, 13.912], [5.764, 4.244, 8.304], [9.326, 0.483, 12.612], [4.922, 2.219, 11.609], [8.265, 1.59, 6.24], [4.108, 8.289, 9.113], [0.521, 6.711, 10.413], [4.604, 2.955, 10.212], [7.605, 10.164, 9.964], [0.289, 7.352, 5.204], [3.415, 0.221, 6.065], [10.005, 5.661, 11.11], [2.841, 8.715, 10.086], [9.588, 9.929, 8.068], [0.168, 1.556, 15.433], [5.7, 0.778, 11.297], [8.11, 6.901, 12.194], [7.849, 1.303, 7.818], [10.303, 8.498, 8.118], [2.657, 5.803, 8.378], [1.45, 5.892, 9.423], [7.112, 9.356, 7.436], [8.732, 4.411, 6.231], [4.313, 8.902, 7.615], [8.168, 8.371, 5.203], [1.042, 1.772, 9.318], [1.273, 9.811, 11.979], [10.389, 7.987, 9.659], [4.19, 2.051, 7.754], [7.878, 3.098, 5.738], [6.189, 1.335, 16.263], [7.83, 3.168, 19.767], [2.436, 3.428, 16.705], [0.712, 6.148, 20.029], [0.724, 4.253, 23.796], [6.549, 2.67, 17.731], [4.226, 4.254, 23.796], [0.725, 9.502, 23.797], [9.477, 1.844, 21.787], [4.179, 0.712, 20.131], [4.462, 5.521, 15.506], [7.726, 9.501, 23.796], [7.889, 9.919, 18.484], [4.232, 4.314, 17.17], [5.874, 6.76, 19.621], [4.227, 9.502, 23.796], [2.608, 6.968, 19.472], [5.976, 9.819, 21.977], [5.974, 1.846, 21.787], [9.477, 9.819, 21.976], [7.722, 5.791, 20.139], [2.254, 0.886, 17.929], [9.323, 3.063, 15.693], [2.475, 8.352, 23.367], [4.222, 7.062, 23.734], [7.482, 5.462, 10.104], [9.477, 3.102, 23.369], [2.145, 8.939, 19.195], [4.226, 5.687, 22.266], [7.728, 4.252, 23.797], [7.728, 7.06, 23.737], [4.227, 1.812, 23.744], [9.348, 6.975, 19.611], [2.476, 4.571, 21.978], [2.914, 5.496, 18.115], [5.068, 2.987, 15.619], [9.477, 4.566, 21.974], [5.976, 3.102, 23.37], [9.477, 8.351, 23.368], [7.711, 0.621, 20.133], [0.726, 7.06, 23.741], [4.228, 0.44, 22.271], [2.47, 7.098, 21.783], [4.169, 5.858, 20.281], [0.727, 1.811, 23.742], [4.402, 0.446, 16.074], [7.718, 4.448, 18.126], [0.685, 10.007, 18.409], [2.478, 1.849, 21.788], [7.819, 1.824, 14.862], [9.623, 2.174, 19.609], [2.476, 3.104, 23.371], [0.75, 0.727, 20.134], [9.686, 8.842, 19.029], [2.542, 2.058, 19.658], [5.977, 4.569, 21.978], [5.977, 7.095, 21.785], [5.982, 1.904, 19.597], [9.236, 5.812, 18.032], [7.636, 10.228, 16.491], [0.893, 3.247, 19.456], [7.727, 0.437, 22.269], [0.726, 5.689, 22.267], [9.517, 0.742, 18.19], [5.898, 5.363, 18.122], [7.726, 1.81, 23.739], [0.728, 0.439, 22.27], [0.044, 4.552, 15.256], [7.728, 5.686, 22.267], [9.479, 7.094, 21.785], [5.976, 8.352, 23.367], [2.477, 9.823, 21.979], [2.425, 1.577, 15.79], [4.226, 3.02, 19.012], [9.221, 10.331, 14.971], [0.6, 9.371, 16.314], [8.416, 8.5, 14.197], [7.92, 2.213, 11.884], [6.166, 4.517, 14.472], [5.974, 0.32, 18.267], [0.589, 5.662, 13.528], [7.313, 8.113, 19.088], [1.35, 7.248, 11.717], [9.483, 3.256, 17.662], [4.469, 7.913, 18.855], [7.701, 4.4, 15.982], [1.579, 7.155, 14.813], [4.032, 7.467, 14.627], [3.1, 8.511, 16.334], [0.828, 4.844, 17.652], [3.988, 9.832, 18.066], [1.105, 7.113, 17.511]]}, "structure_after_r2SCAN": {"cell_angstrom": [10.5, 10.5, 29.0], "elements": "Si O Si O O O O O O Si O O O O Si Si O Si O Si O O O O Si O Si Si O O Si O O Si Si Si O O O Si O Si O O O Si Si Si Si O O O O O O O O O O O Si Si O O Si O O Si O O O O Hf O O O O O O O O O O O Hf Hf Hf O Hf O O O O O Hf Hf O O Hf O Hf O O O Hf O O O O Hf Hf O O Hf O O O O Hf Hf O O Hf Hf O O Hf O O Hf O O O Hf Hf O O O Hf O Hf O Hf O Gd O Dy O O Gd Gd O Gd O O O O O O Dy O Gd Gd O", "tags": "11101010110010101110000110000110000010011010110111100110111000100001110011112122211211121222111221212222121122212221211121121112211112211221222211111111111111111111", "positions_angstrom": [[6.276, 9.769, 10.873], [0.022, 0.926, 10.254], [2.367, 8.645, 11.551], [9.895, 1.526, 6.131], [5.911, 2.99, 12.458], [2.95, 8.216, 5.409], [3.59, 8.493, 12.528], [3.954, 6.67, 8.834], [8.334, 4.362, 12.473], [0.268, 0.543, 11.831], [7.539, 0.433, 5.363], [5.524, 9.154, 5.334], [1.951, 4.299, 12.491], [8.316, 4.594, 7.775], [7.399, 7.939, 13.155], [4.426, 3.384, 8.657], [3.46, 2.05, 12.364], [7.285, 4.209, 8.987], [1.936, 2.645, 10.301], [0.412, 2.685, 6.674], [1.203, 8.597, 7.32], [1.874, 0.763, 8.299], [1.94, 2.366, 6.258], [7.639, 2.947, 9.918], [8.354, 5.556, 11.367], [10.326, 4.081, 6.109], [7.068, 9.426, 5.804], [8.041, 10.284, 8.404], [0.317, 2.795, 8.303], [5.392, 8.743, 9.997], [2.081, 2.834, 11.907], [9.375, 7.399, 7.355], [2.1, 6.208, 6.903], [9.219, 7.242, 5.737], [4.06, 9.236, 6.064], [2.875, 1.327, 7.109], [0.943, 1.858, 12.552], [3.12, 4.274, 8.329], [8.546, 5.795, 5.412], [1.465, 8.113, 15.895], [6.743, 9.203, 12.296], [1.636, 7.568, 6.131], [6.183, 7.109, 13.84], [5.764, 4.244, 8.304], [9.339, 0.4, 12.522], [4.871, 2.171, 11.563], [8.265, 1.59, 6.24], [4.124, 8.283, 9.099], [0.519, 6.73, 10.366], [4.56, 2.952, 10.198], [7.584, 10.163, 9.95], [0.289, 7.352, 5.204], [3.415, 0.221, 6.065], [9.988, 5.695, 11.061], [2.817, 8.77, 9.968], [9.588, 9.929, 8.068], [0.033, 1.684, 15.139], [5.597, 0.731, 11.224], [8.032, 6.972, 12.009], [7.849, 1.303, 7.818], [10.303, 8.498, 8.118], [2.657, 5.803, 8.378], [1.416, 5.886, 9.376], [7.112, 9.356, 7.436], [8.732, 4.411, 6.231], [4.313, 8.902, 7.615], [8.168, 8.371, 5.203], [1.034, 1.759, 9.296], [1.336, 9.843, 11.94], [10.368, 8.012, 9.655], [4.19, 2.051, 7.754], [7.878, 3.098, 5.738], [6.067, 1.438, 15.868], [7.676, 3.27, 19.386], [2.33, 3.509, 16.349], [0.566, 6.244, 19.582], [0.584, 4.367, 23.32], [6.484, 2.766, 17.32], [4.086, 4.367, 23.32], [0.585, 9.616, 23.32], [9.337, 1.958, 21.311], [4.041, 0.841, 19.685], [4.304, 5.617, 15.124], [7.585, 9.615, 23.32], [7.758, 10.007, 18.051], [4.082, 4.426, 16.786], [5.732, 6.865, 19.174], [4.087, 9.616, 23.32], [2.468, 7.1, 19.046], [5.836, 9.933, 21.5], [5.834, 1.96, 21.311], [9.337, 9.933, 21.5], [7.581, 5.894, 19.672], [2.119, 0.996, 17.509], [9.183, 3.15, 15.377], [2.335, 8.465, 22.891], [4.082, 7.176, 23.258], [7.452, 5.467, 10.04], [9.336, 3.216, 22.893], [2.008, 9.062, 18.818], [4.086, 5.801, 21.79], [7.588, 4.366, 23.321], [7.588, 7.174, 23.261], [4.087, 1.926, 23.267], [9.203, 7.097, 19.153], [2.335, 4.685, 21.502], [2.795, 5.626, 17.696], [4.949, 3.099, 15.296], [9.337, 4.68, 21.498], [5.836, 3.216, 22.894], [9.337, 8.465, 22.891], [7.615, 0.728, 19.676], [0.586, 7.174, 23.264], [4.087, 0.554, 21.795], [2.33, 7.211, 21.306], [4.037, 5.968, 19.823], [0.587, 1.925, 23.266], [4.324, 0.529, 15.641], [7.588, 4.567, 17.758], [0.569, 10.119, 18.015], [2.338, 1.963, 21.312], [7.731, 1.909, 14.45], [9.453, 2.242, 19.167], [2.336, 3.218, 22.895], [0.589, 0.827, 19.681], [9.547, 8.943, 18.539], [2.409, 2.179, 19.202], [5.837, 4.683, 21.502], [5.837, 7.209, 21.308], [5.87, 2.036, 19.163], [9.089, 5.927, 17.6], [7.441, 10.274, 16.064], [0.749, 3.312, 19.06], [7.587, 0.551, 21.793], [0.585, 5.803, 21.79], [9.373, 0.817, 17.7], [5.766, 5.46, 17.692], [7.586, 1.924, 23.262], [0.587, 0.553, 21.794], [-0.056, 4.618, 15.046], [7.588, 5.8, 21.791], [9.339, 7.208, 21.308], [5.836, 8.466, 22.89], [2.337, 9.937, 21.503], [2.316, 1.687, 15.326], [4.114, 3.117, 18.576], [9.187, 10.375, 14.779], [0.547, 9.502, 15.921], [8.606, 8.412, 14.068], [7.918, 2.195, 11.931], [6.084, 4.645, 14.14], [5.88, 0.467, 17.848], [0.556, 5.726, 13.368], [7.183, 8.215, 18.663], [1.403, 7.279, 11.615], [9.32, 3.342, 17.329], [4.327, 8.007, 18.431], [7.609, 4.494, 15.638], [1.564, 7.276, 14.494], [4.069, 7.619, 14.435], [3.01, 8.64, 16.033], [0.685, 4.932, 17.327], [3.888, 9.981, 17.704], [0.99, 7.254, 17.164]]}, "notes_on_the_results": {"known_limit": "Where our DFT code holds a lanthanide's 4f shell in the core, it uses pslibrary's PAW files with an added f projector. That projector was set by agreement with VASP, so a repeat in VASP isn't wholly independent. "}, "run_times": ["melt and quench of 2 cells with the learned potential PET-MAD, 64 runs (164 atoms): 1,963 to 4,196 s each on 4 vCPUs (AMD EPYC, Intel Xeon).", "r²SCAN relaxation in VASP, 128 runs (164 atoms): 984 to 3,728 s each on 16 vCPUs (AMD EPYC, Intel Xeon).", "HSE06 single point in VASP, 4 runs (164 atoms): 1,331 to 1,927 s each on 16 vCPUs (AMD EPYC, Intel Xeon)."]}